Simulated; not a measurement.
{"material": "amorphous SiO₂/largely crystalline HfO₂ with an oxide layer of 75% Nb and 25% Sr", "family": "dipole layers between amorphous silica and largely crystalline hafnia", "design": {"dopant": "Sr", "codopant": "Nb", "share": 75}, "added_cations_1e14_per_cm2": {"Nb": 5.44, "Sr": 1.81}, "method": "Learned potentials made this structure. NEP89 quenched the two films, and PET-MAD relaxed them, and then, with every mass set to 25 u, melted the middle of the stack at 5000 K, held it at 3200 K for 4.5 ps, cooled it to 1400 K in 9 ps and then to 100 K, and relaxed it. r²SCAN at 500 eV (PAW, Γ point, dipole correction) then relaxed it for up to 12 steps, towards 0.12 eV/Å. Atoms tagged 0 stayed where the potentials put them, and those tagged 2 moved as one body. The undoped stacks' and crystalline oxides' values were calculated beforehand in the DFT code, with the same PAW files. A threshold shift is the vacuum step of a blank, which is the same stack with a layer of HfO₂, less this stack's.", "check_against_measurements": "This method missed its check: for six elements, differences between mean shifts were 0.32 V off, where 0.25 was allowed and predicting no change gives 0.44. That supports a large change's direction, and not its size. The other quantities are unchecked. No measured shift was compared for Nb. Measured with Sr alone, in other stacks: the most negative of five caps of unknown dose (Kirsch et al., Applied Physics Letters, 2008), whose shifts were 0.25 to 0.6 V in size (Sivasubramani et al., VLSI Symposium 2007).", "limits": "There is no silicon channel, gate metal or fixed charge, and the layer was put at the interface by hand. The potentials have no explicit long-range electrostatics. PET-MAD's energies favour large dipoles more than r²SCAN's do, so it probably exaggerates differences between layers. The slab's free faces can set its gap. The melt's height is fixed by an assumed volume for each oxide, which the added thickness mostly repeats.", "note": "This is one small glass. Its step scatters from glass to glass by 0.6 to 1.2 V, depending on the layer, so only the mean of many is a prediction. A state's shares are as the DFT code divides it among the atoms, and another division would give other shares.", "zero_of_the_shifts": "The blank only adds HfO₂ to HfO₂, which should shift nothing, yet its vacuum step lies 0.26 ± 0.05 V from that of the stack with no layer, for an unknown cause. So the zero of these shifts is unsure by about that much, and those from the blank were mostly more negative than the measured ones.", "threshold_shift_of_all_cells_V": {"mean": -0.516, "standard_error": 0.071, "cells": 128, "mean_from_the_stack_with_no_layer": -0.252}, "r2SCAN": {"vacuum_step_hafnia_less_silica_eV": -1.265, "slab_gap_eV": 3.531, "highest_filled_state_shares": {"Si": 0.0, "O": 0.96, "Hf": 0.04, "Sr": 0.0, "Nb": 0.0}, "lowest_empty_state_shares": {"Si": 0.02, "O": 0.31, "Hf": 0.01, "Sr": 0.0, "Nb": 0.66}, "threshold_shift_V": 0.644, "largest_force_left_eV_per_angstrom": 0.048, "dopants": {"Nb": {"effective_coordination_number": 4.64, "oxygen_bond_angstrom": 1.919, "share_of_its_oxygens_on_Si": 0.48, "share_of_its_oxygens_on_Hf": 0.24}, "Sr": {"effective_coordination_number": 5.6, "oxygen_bond_angstrom": 2.568, "share_of_its_oxygens_on_Si": 0.33, "share_of_its_oxygens_on_Hf": 0.33}}, "Si_O_Si_bridges": 40, "oxygens_on_one_Si": 16, "O_O_bonds": 0}, "structure_from_the_learned_potentials": {"cell_angstrom": [10.5, 10.5, 30.0], "elements": "Si O O Si Si O O O O Si O O O Si O Si O Si O O O O Si O Si Si Si Si O O Si O O O Si Si Si Si O O O O Si O O O Si O O O O O O O O Si O O O O O O O O O Si O Si O Si O Si O O O Hf O O Hf O Hf Hf Hf O O Hf Hf O Hf O O O Hf O Hf O O O O O Hf Hf O O Hf O Hf O O O O O O Hf Hf O O Hf O O O O O Hf O Hf O O O Hf O Hf O O O Hf Hf O O Hf O O O O O Sr O O O Sr Nb O O Nb O Nb O O O O Nb O Nb O O O O O Nb", "tags": "0111101011101010110111000111001100110100100001010011111111011110001000012122112121212112222112111121222122111121111221221211222222122112121121211111111111111111111111111", "positions_angstrom": [[6.169, 8.598, 8.655], [1.599, 3.839, 11.758], [9.716, 3.258, 9.87], [8.639, 0.735, 11.732], [7.91, 6.72, 11.864], [3.147, 6.063, 6.895], [0.097, 8.465, 9.565], [7.966, 6.501, 6.152], [5.31, 8.04, 9.888], [3.418, 6.678, 15.042], [8.964, 3.761, 17.232], [3.481, 0.656, 8.315], [5.859, 1.629, 13.043], [1.668, 5.991, 7.586], [4.163, 6.468, 11.737], [1.436, 3.488, 6.286], [1.885, 3.49, 17.103], [0.765, 4.375, 13.049], [7.749, 8.847, 8.846], [8.252, 9.532, 15.069], [5.056, 0.982, 10.384], [1.611, 7.73, 11.541], [9.06, 3.06, 6.632], [9.16, 4.525, 7.276], [2.323, 1.757, 8.503], [9.557, 4.553, 10.863], [4.555, 5.159, 12.625], [0.897, 7.162, 10.21], [2.502, 4.258, 5.273], [5.231, 5.897, 5.495], [9.028, 8.06, 9.401], [8.087, 5.31, 11.045], [0.892, 1.212, 9.024], [1.892, 6.64, 9.065], [5.063, 7.798, 11.45], [0.313, 9.172, 17.5], [6.396, 6.218, 6.639], [0.774, 6.31, 16.666], [6.425, 4.864, 7.576], [9.197, 1.808, 7.665], [2.727, 7.762, 14.028], [5.918, 7.503, 7.495], [6.14, 3.351, 6.999], [2.119, 2.193, 6.95], [5.834, 2.175, 8.069], [2.822, 2.896, 9.576], [3.899, 4.96, 5.923], [4.548, 9.17, 12.124], [10.445, 3.09, 5.692], [4.702, 3.563, 6.25], [0.321, 8.596, 13.683], [1.049, 5.935, 13.338], [0.063, 5.799, 10.547], [9.782, 4.197, 12.44], [6.156, 4.804, 12.769], [2.844, 3.006, 11.194], [4.097, 3.833, 11.805], [9.044, 0.724, 10.145], [7.493, 2.953, 6.117], [3.895, 5.396, 14.102], [8.702, 7.8, 10.956], [6.448, 7.311, 12.086], [1.052, 3.384, 14.29], [9.209, 6.753, 8.483], [0.376, 6.528, 6.665], [5.028, 0.92, 8.734], [5.865, 3.373, 14.965], [9.854, 1.72, 9.148], [5.696, 10.062, 8.234], [9.309, 6.097, 7.035], [1.32, 4.409, 7.646], [1.399, 7.497, 13.138], [7.428, 10.001, 22.909], [9.171, 8.422, 21.089], [2.175, 2.266, 24.675], [5.679, 3.637, 23.199], [9.331, 0.788, 20.592], [10.47, 1.647, 15.883], [3.93, 6.22, 24.302], [5.718, 6.029, 20.912], [2.178, 3.636, 23.202], [7.571, 1.691, 20.655], [9.178, 8.887, 23.202], [4.082, 0.637, 18.877], [5.681, 5.075, 24.726], [5.704, 9.831, 19.383], [0.41, 7.393, 20.618], [7.427, 7.475, 22.718], [0.43, 6.222, 24.302], [0.426, 7.474, 22.718], [9.178, 7.517, 24.675], [6.041, 9.425, 17.076], [2.053, 4.39, 19.11], [5.68, 10.325, 24.725], [3.949, 2.019, 20.572], [2.253, 8.603, 21.028], [7.173, 1.534, 16.289], [5.704, 0.799, 20.837], [2.175, 7.515, 24.677], [7.048, 5.927, 16.298], [2.178, 8.886, 23.203], [7.43, 6.222, 24.301], [3.923, 7.474, 22.719], [2.279, 6.085, 20.293], [0.428, 0.973, 24.3], [0.428, 10.0, 22.912], [0.364, 1.974, 20.718], [4.694, 6.124, 18.589], [5.682, 8.614, 21.076], [7.292, 0.477, 18.821], [0.424, 2.224, 22.716], [5.886, 3.722, 17.468], [0.26, 7.855, 16.572], [9.065, 4.39, 19.274], [7.532, 7.147, 20.578], [9.178, 10.325, 24.725], [3.922, 2.224, 22.716], [5.759, 4.493, 19.421], [0.43, 4.751, 22.912], [2.179, 10.324, 24.726], [2.064, 0.858, 20.453], [5.676, 2.267, 24.671], [9.208, 3.349, 21.113], [4.047, 7.154, 20.558], [2.181, 5.074, 24.727], [3.929, 0.973, 24.3], [9.176, 2.267, 24.671], [3.929, 4.75, 22.912], [5.676, 7.516, 24.673], [9.179, 3.638, 23.2], [0.347, 3.263, 19.159], [7.429, 0.973, 24.298], [3.928, 10.0, 22.912], [7.442, 3.18, 19.388], [2.174, 3.368, 21.02], [5.678, 8.888, 23.201], [2.458, 9.81, 19.236], [7.424, 2.226, 22.715], [5.51, 3.34, 21.092], [5.876, 7.192, 17.35], [9.18, 5.075, 24.725], [9.451, 6.004, 20.475], [7.429, 4.752, 22.91], [0.658, 5.778, 18.233], [10.416, 5.331, 15.746], [4.44, 1.984, 16.475], [0.612, 8.664, 19.051], [2.342, 6.258, 16.191], [8.305, 3.567, 14.6], [1.308, 0.779, 14.002], [8.903, 9.046, 13.463], [3.725, 0.552, 14.063], [7.444, 5.672, 19.013], [4.483, 0.58, 12.374], [8.085, 2.203, 12.091], [7.645, 10.456, 16.935], [6.954, 8.154, 18.943], [9.448, 9.986, 17.429], [4.654, 7.328, 15.818], [7.675, 9.988, 12.24], [6.957, 3.181, 13.357], [1.662, 10.077, 17.377], [0.267, 3.377, 16.172], [8.572, 7.14, 13.307], [3.871, 3.452, 19.1], [2.803, 1.516, 11.855], [9.884, 0.244, 12.68], [4.032, 8.551, 19.033], [7.241, 4.077, 16.24]]}, "structure_after_r2SCAN": {"cell_angstrom": [10.5, 10.5, 30.0], "elements": "Si O O Si Si O O O O Si O O O Si O Si O Si O O O O Si O Si Si Si Si O O Si O O O Si Si Si Si O O O O Si O O O Si O O O O O O O O Si O O O O O O O O O Si O Si O Si O Si O O O Hf O O Hf O Hf Hf Hf O O Hf Hf O Hf O O O Hf O Hf O O O O O Hf Hf O O Hf O Hf O O O O O O Hf Hf O O Hf O O O O O Hf O Hf O O O Hf O Hf O O O Hf Hf O O Hf O O O O O Sr O O O Sr Nb O O Nb O Nb O O O O Nb O Nb O O O O O Nb", "tags": "0111101011101010110111000111001100110100100001010011111111011110001000012122112121212112222112111121222122111121111221221211222222122112121121211111111111111111111111111", "positions_angstrom": [[6.169, 8.598, 8.655], [1.784, 3.801, 11.79], [9.742, 3.212, 9.858], [8.692, 0.548, 11.65], [7.874, 6.505, 11.886], [3.147, 6.063, 6.895], [0.051, 8.392, 9.755], [7.966, 6.501, 6.152], [5.433, 7.952, 9.924], [3.518, 6.298, 15.003], [9.251, 3.097, 17.172], [3.481, 0.656, 8.315], [5.977, 1.349, 12.945], [1.668, 5.991, 7.586], [4.275, 6.237, 11.633], [1.436, 3.488, 6.286], [2.254, 2.896, 16.983], [0.86, 4.152, 13.079], [7.749, 8.847, 8.846], [8.39, 9.195, 14.937], [5.082, 0.918, 10.372], [1.703, 7.489, 11.606], [9.06, 3.06, 6.632], [9.16, 4.525, 7.276], [2.323, 1.757, 8.503], [9.596, 4.452, 10.894], [4.67, 4.935, 12.539], [0.912, 7.068, 10.263], [2.502, 4.258, 5.273], [5.231, 5.897, 5.495], [8.989, 8.012, 9.442], [8.095, 5.116, 11.057], [0.892, 1.212, 9.024], [1.892, 6.64, 9.065], [5.112, 7.631, 11.459], [0.528, 8.562, 17.482], [6.396, 6.218, 6.639], [0.982, 5.731, 16.703], [6.425, 4.864, 7.576], [9.197, 1.808, 7.665], [2.799, 7.473, 14.106], [5.918, 7.503, 7.495], [6.14, 3.351, 6.999], [2.119, 2.193, 6.95], [5.834, 2.175, 8.069], [2.855, 2.879, 9.559], [3.899, 4.96, 5.923], [4.505, 8.985, 12.094], [10.445, 3.09, 5.692], [4.702, 3.563, 6.25], [0.397, 8.394, 13.655], [1.06, 5.71, 13.459], [0.06, 5.716, 10.564], [9.892, 4.001, 12.423], [6.26, 4.625, 12.82], [2.942, 2.883, 11.176], [4.298, 3.594, 11.703], [9.058, 0.638, 10.061], [7.493, 2.953, 6.117], [3.9, 5.079, 13.963], [8.552, 7.638, 10.941], [6.453, 7.174, 12.229], [1.155, 3.03, 14.21], [9.209, 6.753, 8.483], [0.376, 6.528, 6.665], [5.028, 0.92, 8.734], [6.015, 2.928, 14.944], [9.854, 1.72, 9.148], [5.696, 10.062, 8.234], [9.309, 6.097, 7.035], [1.32, 4.409, 7.646], [1.466, 7.248, 13.204], [7.767, 9.088, 22.81], [9.49, 7.568, 20.986], [2.513, 1.352, 24.576], [6.017, 2.724, 23.1], [9.673, -0.048, 20.48], [10.739, 1.128, 15.748], [4.269, 5.308, 24.203], [6.026, 5.188, 20.843], [2.517, 2.722, 23.103], [7.906, 0.857, 20.554], [9.516, 7.974, 23.103], [4.399, -0.183, 18.836], [6.02, 4.162, 24.627], [6.033, 9.044, 19.311], [0.729, 6.559, 20.479], [7.766, 6.562, 22.619], [0.769, 5.309, 24.203], [0.764, 6.561, 22.619], [9.517, 6.604, 24.576], [6.34, 8.766, 17.018], [2.399, 3.604, 19.057], [6.019, 9.412, 24.626], [4.274, 1.165, 20.487], [2.603, 7.737, 20.895], [7.376, 0.982, 16.297], [6.032, -0.047, 20.792], [2.514, 6.602, 24.578], [7.228, 5.297, 16.324], [2.516, 7.973, 23.104], [7.769, 5.309, 24.202], [4.262, 6.561, 22.62], [2.623, 5.23, 20.269], [0.767, 0.06, 24.201], [0.767, 9.087, 22.813], [0.699, 1.134, 20.597], [4.959, 5.311, 18.536], [6.001, 7.765, 20.976], [7.603, -0.29, 18.781], [0.763, 1.311, 22.617], [6.125, 3.032, 17.412], [0.387, 7.235, 16.577], [9.381, 3.569, 19.236], [7.845, 6.321, 20.476], [9.517, 9.412, 24.626], [4.26, 1.311, 22.617], [6.077, 3.682, 19.372], [0.769, 3.838, 22.813], [2.518, 9.411, 24.627], [2.386, 0.0, 20.388], [6.014, 1.354, 24.572], [9.545, 2.475, 21.016], [4.375, 6.328, 20.448], [2.52, 4.161, 24.628], [4.267, 0.06, 24.201], [9.514, 1.354, 24.572], [4.267, 3.837, 22.813], [6.015, 6.603, 24.574], [9.517, 2.725, 23.101], [0.688, 2.473, 19.028], [7.768, 0.06, 24.199], [4.266, 9.087, 22.813], [7.755, 2.358, 19.291], [2.492, 2.508, 20.926], [6.016, 7.975, 23.102], [2.786, 8.989, 19.139], [7.762, 1.313, 22.616], [5.846, 2.472, 20.999], [6.0, 6.552, 17.301], [9.518, 4.162, 24.626], [9.789, 5.157, 20.434], [7.768, 3.84, 22.811], [0.978, 5.148, 18.258], [10.602, 4.754, 15.805], [4.528, 1.48, 16.357], [0.853, 7.98, 19.007], [2.522, 5.772, 16.168], [8.434, 3.133, 14.529], [1.408, 0.427, 13.776], [8.977, 8.782, 13.296], [3.812, 0.398, 14.012], [7.778, 4.83, 19.006], [4.537, 0.405, 12.303], [8.188, 2.021, 12.046], [7.882, 9.87, 16.845], [7.227, 7.332, 18.841], [9.714, 9.444, 17.33], [4.823, 6.829, 15.75], [7.719, 9.825, 12.171], [7.02, 2.924, 13.316], [1.925, 9.393, 17.35], [0.563, 2.829, 16.142], [8.698, 6.857, 13.247], [4.177, 2.616, 19.023], [2.854, 1.376, 11.792], [9.967, -0.029, 12.494], [4.381, 7.728, 18.874], [7.499, 3.459, 16.248]]}, "run_times": ["melt and quench of 2 cells with the learned potential PET-MAD, 64 runs (169 atoms): 2,205 to 4,944 s each on 4 vCPUs (AMD EPYC, Intel Xeon).", "r²SCAN relaxation, 128 runs (169 atoms): 111 to 1,099 s each on 16 vCPUs (AMD EPYC, Intel Xeon).", "HSE06 single point, 4 runs (169 atoms): 455 to 618 s each on 16 vCPUs (AMD EPYC)."]}